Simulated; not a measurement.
{"formula": "Sr3Cu2Sc2O5S2", "space_group": "I4/mmm", "property": "relaxed structure and ground state", "method": {"name": "r²SCAN", "program": "ABINIT 10.8.3", "in_general": "The crystal is relaxed with density functional theory in ABINIT, a plane-wave PAW code, using r²SCAN, a meta-GGA functional, with spin. DFT starts from a learned potential's guess (PET-MAD or PET-OMat) where that lies near the starting structure, and from the starting structure too where the guess goes far. A few collinear magnetic orders are tried wherever a moment survives, and the relaxation keeps the starting symmetry unless such an order lowers it. All this is at 0 K, for perfectly ordered crystals, without zero-point energy, spin–orbit coupling, a Hubbard U or long-range dispersion forces. ABINIT's PAW files are the JTH set, which was made with PBE.", "caveats": ["With this program's PAW files, the formation energies of some oxides, nitrides and fluorides lay 0.04 to 0.07 eV per atom from another program's in tests."]}, "values": {"volume_Å3_per_atom": 15.35, "density_g_per_cm3": 4.82, "formation_energy_eV_per_atom": -2.65, "band_gap_eV": 2.24, "least_direct_gap_eV": 2.24, "magnetic_order": "none"}, "structure": {"cell": {"a": 4.072, "c": 25.923}, "sites": [["Sr", "2a", 0, 0, 0], ["Sr", "4e", 0, 0, 0.1445], ["Cu", "4d", 0, 0.5, 0.25], ["Sc", "4e", 0, 0, 0.4235], ["O", "2b", 0, 0, 0.5], ["O", "8g", 0, 0.5, 0.0866], ["S", "4e", 0, 0, 0.301]], "relaxed_in": "r²SCAN", "starting_structure": "a measured one from the Crystallography Open Database", "before_relaxation": {"space_group": "I4/mmm", "cell": {"a": 4.076, "c": 25.985}, "sites": [["Sr", "2a", 0, 0, 0], ["Sr", "4e", 0, 0, 0.1431], ["Cu", "4d", 0, 0.5, 0.25], ["Sc", "4e", 0, 0, 0.427], ["O", "2b", 0, 0, 0.5], ["O", "8g", 0, 0.5, 0.087], ["S", "4e", 0, 0, 0.305]]}}, "measured": ["Measured at an unlisted temperature: a = 4.076 Å and c = 25.985 Å (Otzschi et al., Journal of Low Temperature Physics 117, 729, 1999; COD 1521707). The relaxed volume is 0.4% smaller. In the measured cell, the relaxed fractional coordinates put every atom within 0.11 Å of its measured place."], "notes_on_the_results": {"notes": ["Relaxed Sr₃Cu₂Sc₂O₅S₂: space group I4/mmm, 14 atoms in the primitive cell, 15.35 Å³ per atom, 4.82 g/cm³", "Neighbours: Sr1 has 12 O (4 at 2.88 and 8 at 3.03 Å) [SrO₁₂ cuboctahedron]. Sr2 has 4 O at 2.53 Å and 4 S at 3.21 Å. Cu has 4 S at 2.43 Å and 4 Cu at 2.88 Å [CuS₄ tetrahedron, angles 107 to 114°]. Sc has 5 O (1 at 1.98 and 4 at 2.05 Å) and 1 S at 3.18 Å. O1 has 2 Sc at 1.98 Å (180° apart) and 4 Sr at 2.88 Å. O2 has 2 Sc at 2.05 Å (165° apart) and 4 Sr (2 at 2.53 and 2 at 3.03 Å). S has 4 Cu at 2.43 Å, 1 Sc at 3.18 Å and 4 Sr at 3.21 Å. The shortest Sr–Sc distance is 3.38 Å, Sr–Cu 3.41 Å, Sr–Sr 3.75 Å and Sc–Sc 3.96 Å.", "Formation energy: −2.650 eV per atom, from fcc Sr (space group Fm-3m, ferromagnetic in r²SCAN, unlike the real metal; the moments lower it by about 8 meV per atom), fcc Cu (space group Fm-3m), hcp Sc (space group P6_3/mmc, ferromagnetic in r²SCAN, unlike the real metal; the moments lower it by about 40 meV per atom), O₂ molecules and orthorhombic S₈ (space group Fddd).", "Magnetism: no moments survive from a start with parallel spins.", "Band gap (r²SCAN): 2.24 eV, direct, at Γ."]}, "run_times": {"this_calculation": ["ABINIT, r²SCAN single point, 2 runs (14 atoms): 5.0 min (25 k-points, spin-polarised, light settings) and 6.8 min (128 k-points) on 16 vCPUs (Intel Xeon).", "The learned potential PET-OMat, finite-difference Hessian to precondition DFT's relaxation (14 atoms): 8 s on 4 vCPUs (Intel Xeon).", "ABINIT, r²SCAN relaxation (14 atoms, 25 k-points, 2 steps): 3.4 min on 16 vCPUs (Intel Xeon).", "ABINIT, r²SCAN single point with band energies (14 atoms, 49 k-points, bands at 47 k-points): 5.7 min on 16 vCPUs (AMD EPYC).", "Together these used 5.6 vCPU-hours."]}}